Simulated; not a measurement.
{"formula": "TlPuS2", "space_group": "P6_3/mmc", "property": "relaxed structure and formation energy", "method": {"name": "r²SCAN+rVV10", "program": "dft", "known_error": "On compounds of Pa to Cm in our tests, with or without rVV10, it missed over 50 measured formation enthalpies by 0.07 to 0.08 eV per atom and 147 volumes by 2.2% on average."}, "notes": ["A learned potential took the relaxation's first steps, and DFT finished it. No distortion of lower symmetry was looked for, except any that an order of spins or orbitals brings, so the crystal may be unstable against one.", "The values with spin–orbit coupling rest on a further run, with no atom moved and the spins started along c. All the others leave it out. With Pa to Cm we haven't tested the coupling's effect on the formation energy against measurement, and it can differ much between functionals and between programs.", "The hull is built from a list of measured and predicted phases of these elements, in the same method. Most of those were relaxed by a learned potential and then loosely by DFT, which in a few left the potential's cell as it was.", "In our tests the cohesive energies of Th to Cm missed by up to 1 eV per atom.", "Without spin–orbit coupling, which lowers free atoms of Tl, Pb, Bi and Po, the cohesive energy is too high.", "The density takes Pu's mass number as 244.", "A partly filled 5f shell has several states in r²SCAN, and a calculation can end in one that is up to 0.1 eV per atom above the lowest, with another gap and another ranking of the magnetic orders.", "The moments on plutonium are the spins alone, without the orbital moment, which opposes the spin and is usually as large or larger. The real moments on plutonium, and their order, may be quite different, or they may vanish. With five 5f electrons plutonium's real moment is about 1 μB at most, and with six it is zero, so a larger spin here doesn't mean a larger real moment.", "Plutonium has no stable isotope, so this crystal is radioactive.", "r²SCAN+rVV10 can choose the wrong magnetic order, or give one to a crystal that really has none."], "caution": "Some of these results are doubtful; see the notes after them.", "structure": {"cell": {"a": 4.104, "c": 14.766}, "sites": [["Tl", "2c", "1/3", "2/3", 0.25], ["Pu", "2a", 0, 0, 0], ["S", "4f", "1/3", "2/3", 0.6008]], "relaxed_in": "r²SCAN+rVV10", "before_relaxation": {"source": "a calculated one from the Alexandria database", "space_group": "P6_3/mmc", "cell": {"a": 4.077, "c": 14.917}, "sites": [["Tl", "2c", "1/3", "2/3", 0.25], ["Pu", "2a", 0, 0, 0], ["S", "4f", "1/3", "2/3", 0.5969]]}}, "values": {"formation_energy_eV_per_atom": -1.514, "energy_above_hull_meV_per_atom": 0, "cohesive_energy_eV_per_atom": 4.57, "band_gap_eV": 0.25, "gap_is_direct": false, "least_direct_gap_eV": 0.7, "density_g_per_cm3": 7.9, "volume_Å3_per_atom": 26.93, "magnetic_order": "antiferromagnetic", "kind_of_order_is_decided_in_this_method": false, "net_moment_μB_per_formula_unit": 0.0, "formation_energy_with_spin_orbit_eV_per_atom": -1.46, "band_gap_with_spin_orbit_eV": 0.28, "dimensions_of_bonding": 3, "is_polar": false, "nearest_neighbours_Å": {"Pu–S": 2.8, "Tl–S": 3.24}, "neighbours": {"Tl": "6 S at 3.24 Å [TlS₆ trigonal prism]", "Pu": "6 S at 2.80 Å [PuS₆ octahedron, angles 86 to 94°]", "S": "3 Pu at 2.80 Å and 3 Tl at 3.24 Å"}, "lowest_mixture_of_other_formulas": [{"formula": "Tl3PuS3", "space_group": "P2_1/m", "share_of_atoms": 0.583, "formation_energy_eV_per_atom": -1.05, "structure_is_from": "Alexandria"}, {"formula": "Pu2S3", "space_group": "Pnma", "share_of_atoms": 0.417, "formation_energy_eV_per_atom": -2.157, "structure_is_by_analogy": true}], "energy_above_that_mixture_meV_per_atom": -3}, "notes_on_the_results": {"notes": ["Through its 6 S, Tl shares edges with 6 Tl and 6 Pu, and corners with 6 Pu. Through its 6 S, Pu shares edges with 6 Tl and 6 Pu, and corners with 6 Tl.", "The formation energy is relative to hcp Tl, distorted δ-Pu (not its usual form, antiferromagnetic in r²SCAN+rVV10, unlike the real metal) and orthorhombic S₈.", "Another structure of this formula, one from Alexandria in space group R-3m, lies 2 meV per atom below the crystal, which counts as a tie, and has nearly the same volume.", "The magnetic order is undecided, since the lowest states are too close to rank with confidence.", "The gap depends on the order: in r²SCAN+rVV10 and on the same k-points, another state, with a net moment of 5.0 μB per formula unit, has a gap that is 0.13 eV narrower.", "A distortion to a lower symmetry strains the crystal by up to 0.7% and shifts atoms by up to 0.02 Å, which is averaged out in the structure that is given.", "The band gap is indirect, from Γ to a point near k = (0.33, 0.33, 0.5). The least direct gap lies at a point near k = (0.32, 0.32, 0.5). r²SCAN puts the filled 5f levels of plutonium too high and the empty ones too low, so the real gap may be much wider than r²SCAN's. Here k is in the reciprocal axes of the conventional cell.", "Spin–orbit coupling changes the gap by at most a third, and on average narrows the direct gaps by under a third of the least one, so the bands are taken not to be inverted by it."]}, "run_times": {"relaxation_and_ground_state": ["The learned potential PET-OMat, first guess at the structure, which DFT may not use (8 atoms): 17 s on 4 vCPUs (AMD EPYC).", "r²SCAN+rVV10 single point, 6 runs (8 atoms, spin-polarised): from 55 s (243 k-points, light settings) to 89 s (400 k-points, light settings) on 4 vCPUs (Intel Xeon), summing to 6.9 min.", "r²SCAN+rVV10 single point, 11 runs (spin-polarised): from 30 s (8 atoms, 432 k-points, light settings) to 5.4 min (32 atoms, 108 k-points, light settings) on 16 vCPUs, summing to 19 min.", "r²SCAN+rVV10 relaxation, 10 runs (spin-polarised): from 99 s (16 atoms, 216 k-points, 2 steps) to 20 min (32 atoms, 108 k-points, 2 steps) on 16 vCPUs, summing to 52 min.", "r²SCAN+rVV10 single point with band energies, 3 runs (8 atoms, 200 k-points, spin-polarised): from 65 s (bands at 24 k-points) to 93 s (bands at 186 k-points) on 16 vCPUs (Intel Xeon), summing to 4.0 min.", "r²SCAN+rVV10 single point with band energies (8 atoms, 72 k-points, bands at 15 k-points, spin-polarised): 76 s on 4 vCPUs (Intel Xeon).", "r²SCAN+rVV10+SOC single point with band energies, 2 runs (8 atoms, 72 k-points): 2.4 min (bands at 15 k-points) and 5.8 min (with a search for the band edges over many further k-points) on 16 vCPUs (Intel Xeon).", "Together these used 23 vCPU-hours."]}}